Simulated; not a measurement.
{"material": "amorphous Ta₆₀Zr₃₄Te₆ oxide", "family": "optical oxide films and glasses", "design": {"base": "Ta", "second": "Zr", "second_percent": 34, "third": "Te", "third_percent": 6, "fourth": null, "fourth_percent": 0}, "nominal_atomic_percent": {"O": 69.7, "Ta": 18.18, "Te": 1.82, "Zr": 10.3}, "method": "One cell of this glass, which learned potentials quenched from the melt and DFT then relaxed. One cell's values scatter about the glass's. Springs kept the hot anions from pairing. So fast a quench leaves more disorder than a real glass has, and the composition may really crystallise or unmix. VASP then calculated the cells in r²SCAN+rVV10 at one k-point, without spin. A cell counts as relaxed if no force is over 0.15 eV/Å. A learned potential proposes how the ions follow a strain or a field, and directions in which it slides are pinned. That can leave one cell's modulus a fifth too high. The moduli are Voigt's averages, an upper bound. Neighbours are counted within 1.32 times the cation's usual distance to its three nearest anions, and their means are over the cations. The mean bond length averages each kind of bond's median. The formation energy is from the elements' crystals and molecules, whose runs had their own cutoff and k-meshes, with no correction. The electrons' responses are plain r²SCAN's. The spectrum is of independent electrons on a finer mesh, with the empty bands raised by HSE06's shift. Tauc's line is fitted where α is 30,000 to 200,000 per cm, and no gap is given where it ends well below the cells' lowest transitions. The index is at 633 nm, from ε∞ in a finite field, with that spectrum's dispersion.", "check_against_measurements": {"summary": "Against measurements on dense films and bulk glasses of oxides and oxynitrides, this method's mean error, and its root-mean-square error in a change, were: density 1% low and 5% (45 cases); Young's modulus 18% low and 21% (29 cases); index 1% high and 3% (34 cases); dielectric constant κ 3% low and 37% (76 cases); Tauc gap 13% low and 23% (31 cases, and 1 with no value). Over amorphous materials of all sorts, they were 1% high and 2% for 50 bond lengths, and 1% high and 13% for 53 coordination numbers. No formation energy or thermal conductivity was compared.", "properties": {"density": {"bar": "met", "least_change_taken_as_resolved": "12%"}, "Young's modulus": {"bar": "missed, with an error in a change of 21% (23% among films), against a bar of 11% and 64% for predicting no change", "least_change_taken_as_resolved": "26%"}, "refractive index": {"bar": "missed, with an error in a change of 4.1% among films, against a bar of 3.5% and 19% for predicting no change", "least_change_taken_as_resolved": "7%"}, "dielectric constant κ": {"bar": "missed, with an error in a change of 37% (45% among films), against a bar of 15% and 90% for predicting no change", "least_change_taken_as_resolved": "57%"}, "Tauc gap": {"bar": "missed, with an error in a change of 23%, against a bar of 9% and 39% for predicting no change", "least_change_taken_as_resolved": "26%"}, "mean bond length": {"bar": "missed, with an error in a change of 2.7% among films, against a bar of 2% and 22% for predicting no change", "least_change_taken_as_resolved": "4%"}, "mean coordination number": {"bar": "missed, with an error in a change of 13% (15% among films), against a bar of 10% and 69% for predicting no change", "least_change_taken_as_resolved": "17%"}}}, "known_limit": "In the comparison with measurements, five of nine films with much La or Zr had a calculated κ of 1.6 to 1.8 times the measured one, though two of LaLuO₃ had a third too little. So a rise in κ that comes from adding either may not be real.", "atoms_in_the_cell": {"O": 69, "Ta": 18, "Te": 2, "Zr": 10}, "density_g_per_cm3": 6.997, "youngs_modulus_gpa": 106.9, "mean_coordination": 5.867, "mean_bond_length_angstrom": 2.041, "formation_energy_ev_per_atom": -3.114, "static_dielectric_constant": 20.081, "refractive_index": 2.161, "tauc_gap_ev": 4.628, "bulk_modulus_gpa": 100.08, "shear_modulus_gpa": 40.432, "electronic_dielectric_constant": 4.48, "hse06_gap_between_levels_at_gamma_ev": 4.741, "failures": [], "structure_from_the_learned_potential": {"cubic_cell_side_angstrom": 10.982, "positions_angstrom": {"O": [[4.767, 5.323, 4.042], [10.494, 10.429, 3.208], [0.745, 7.223, 0.731], [10.369, 2.821, 4.147], [0.261, 5.179, 8.638], [10.305, 0.7, 7.443], [0.443, 9.557, 5.956], [6.432, 0.29, 5.67], [2.753, 7.128, 2.901], [3.563, 3.878, 7.795], [6.264, 9.203, 0.412], [0.701, 5.38, 3.072], [6.711, 3.114, 2.791], [8.406, 4.082, 9.4], [1.922, 9.864, 2.007], [5.894, 7.628, 2.891], [0.908, 1.196, 5.46], [4.709, 0.907, 7.646], [2.317, 7.695, 7.876], [5.873, 4.655, 10.07], [8.896, 1.345, 10.325], [9.042, 4.977, 3.095], [3.415, 2.664, 5.127], [0.904, 3.966, 0.086], [2.264, 1.501, 8.031], [7.359, 9.701, 7.286], [6.602, 10.109, 3.474], [8.909, 8.263, 6.11], [8.095, 1.877, 4.257], [4.86, 7.0, 9.777], [8.283, 7.226, 1.47], [4.682, 9.026, 8.372], [9.238, 3.424, 6.522], [5.56, 8.541, 5.7], [5.984, 4.554, 7.47], [2.766, 2.573, 10.3], [3.301, 5.296, 1.309], [2.999, 10.084, 6.568], [6.705, 1.174, 0.946], [8.504, 10.025, 1.328], [10.538, 7.706, 8.65], [6.06, 3.077, 5.473], [1.862, 2.941, 2.664], [2.394, 4.997, 5.106], [0.8, 3.632, 6.699], [7.571, 1.944, 7.686], [2.7, 7.749, 5.294], [8.348, 8.465, 3.819], [8.964, 10.643, 5.212], [4.171, 7.942, 1.103], [9.996, 2.339, 1.626], [6.458, 10.759, 9.437], [6.05, 5.388, 1.412], [0.962, 10.302, 8.729], [4.24, 2.784, 1.438], [8.646, 5.637, 7.281], [7.704, 7.092, 9.503], [5.357, 2.188, 9.877], [4.413, 6.361, 7.113], [9.062, 9.97, 9.427], [0.11, 6.315, 5.783], [2.582, 8.449, 10.398], [0.05, 7.797, 3.575], [2.708, 5.385, 9.511], [9.707, 5.433, 0.313], [8.047, 3.696, 0.889], [3.867, 10.705, 10.383], [0.127, 10.93, 0.246], [0.016, 2.288, 9.371]], "Ta": [[7.167, 9.415, 5.261], [8.754, 3.186, 2.826], [7.24, 8.799, 2.191], [7.718, 3.923, 7.707], [10.453, 0.352, 9.35], [1.458, 0.009, 6.971], [6.494, 0.426, 7.653], [2.549, 3.631, 1.093], [4.725, 6.233, 2.441], [7.661, 10.976, 10.929], [3.838, 8.235, 6.761], [2.275, 8.166, 1.344], [10.447, 5.035, 6.934], [1.536, 6.533, 4.398], [3.869, 1.266, 9.353], [10.108, 9.086, 4.764], [4.646, 8.851, 10.274], [4.564, 5.382, 8.841]], "Te": [[6.123, 1.758, 4.133], [0.614, 0.357, 2.018]], "Zr": [[1.547, 3.096, 4.658], [6.0, 3.127, 0.656], [1.685, 3.556, 8.752], [8.724, 8.231, 8.256], [9.912, 3.349, 10.809], [9.757, 1.534, 5.613], [1.298, 7.088, 9.363], [4.383, 4.265, 5.831], [10.212, 6.354, 2.06], [7.671, 5.799, 0.019]]}}, "structure_relaxed_by_dft": {"cubic_cell_side_angstrom": 10.947, "positions_angstrom": {"O": [[4.739, 5.289, 4.021], [10.474, 10.404, 3.224], [0.748, 7.21, 0.702], [10.321, 2.81, 4.137], [0.244, 5.159, 8.639], [10.265, 0.7, 7.427], [0.433, 9.504, 5.967], [6.411, 0.287, 5.649], [2.765, 7.103, 2.892], [3.57, 3.825, 7.793], [6.27, 9.187, 0.417], [0.724, 5.358, 3.024], [6.682, 3.113, 2.798], [8.391, 4.07, 9.365], [1.933, 9.862, 2.016], [5.89, 7.599, 2.912], [0.89, 1.19, 5.442], [4.684, 0.908, 7.594], [2.31, 7.687, 7.87], [5.875, 4.636, 10.027], [8.871, 1.336, 10.279], [9.016, 4.97, 3.081], [3.408, 2.646, 5.114], [0.896, 3.958, 0.107], [2.239, 1.499, 7.996], [7.347, 9.68, 7.269], [6.594, 10.075, 3.462], [8.853, 8.212, 6.069], [8.049, 1.85, 4.244], [4.837, 6.985, 9.737], [8.249, 7.193, 1.463], [4.686, 9.012, 8.337], [9.192, 3.471, 6.474], [5.556, 8.487, 5.699], [5.954, 4.574, 7.433], [2.754, 2.568, 10.276], [3.301, 5.303, 1.274], [3.006, 10.056, 6.528], [6.699, 1.161, 0.962], [8.514, 9.987, 1.335], [10.491, 7.662, 8.602], [6.047, 3.065, 5.462], [1.849, 2.913, 2.66], [2.372, 4.977, 5.116], [0.768, 3.627, 6.684], [7.57, 1.953, 7.638], [2.697, 7.731, 5.262], [8.353, 8.444, 3.789], [8.938, 10.604, 5.222], [4.183, 7.938, 1.11], [9.955, 2.294, 1.627], [6.427, 10.736, 9.408], [6.043, 5.361, 1.404], [0.975, 10.25, 8.708], [4.226, 2.772, 1.448], [8.604, 5.674, 7.268], [7.644, 7.08, 9.479], [5.354, 2.187, 9.834], [4.36, 6.325, 7.081], [9.031, 9.915, 9.412], [0.113, 6.331, 5.758], [2.592, 8.43, 10.373], [0.081, 7.782, 3.533], [2.683, 5.367, 9.477], [9.678, 5.415, 0.298], [8.03, 3.669, 0.889], [3.846, 10.686, 10.347], [0.129, 10.873, 0.265], [0.033, 2.263, 9.358]], "Ta": [[7.156, 9.375, 5.246], [8.725, 3.175, 2.828], [7.228, 8.764, 2.175], [7.686, 3.933, 7.673], [10.421, 0.331, 9.327], [1.449, 10.942, 6.944], [6.475, 0.437, 7.626], [2.539, 3.632, 1.094], [4.719, 6.221, 2.43], [7.647, 10.919, 10.894], [3.816, 8.215, 6.738], [2.273, 8.154, 1.347], [10.409, 5.06, 6.925], [1.532, 6.517, 4.371], [3.854, 1.274, 9.301], [10.08, 9.051, 4.735], [4.627, 8.84, 10.237], [4.542, 5.358, 8.814]], "Te": [[6.084, 1.753, 4.121], [0.616, 0.368, 2.02]], "Zr": [[1.541, 3.08, 4.651], [5.983, 3.102, 0.659], [1.667, 3.536, 8.719], [8.671, 8.177, 8.202], [9.879, 3.325, 10.777], [9.7, 1.536, 5.615], [1.278, 7.063, 9.354], [4.367, 4.259, 5.818], [10.182, 6.334, 2.03], [7.634, 5.766, 0.006]]}}, "run_times": ["melt and quench on the learned potential PET-MAD-S 1.6 (with VASP's single points, to correct its pressure), 6 runs (99 atoms): 6,226 to 6,642 s each on 4 vCPUs (AMD EPYC).", "r²SCAN+rVV10 relaxation in VASP, 6 runs (99 atoms): 352 to 3,402 s each on 16 vCPUs (AMD EPYC, Intel Xeon).", "r²SCAN response to a field in VASP, 4 runs (99 atoms): 1,950 to 2,054 s each on 16 vCPUs (AMD EPYC, Intel Xeon).", "r²SCAN+rVV10 force constants in VASP, 4 runs (99 atoms): 549 to 805 s each on 16 vCPUs (AMD EPYC, Intel Xeon).", "r²SCAN+rVV10 elastic constants in VASP, 6 runs (99 atoms): 1,025 to 1,833 s each on 16 vCPUs (AMD EPYC, Intel Xeon).", "HSE06 levels in VASP, 4 runs (99 atoms): 171 to 425 s each on 16 vCPUs (AMD EPYC, Intel Xeon).", "r²SCAN optical spectrum in VASP, 4 runs (99 atoms): 807 to 1,330 s each on 16 vCPUs (AMD EPYC)."]}